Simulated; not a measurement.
{"fragment": "COOH", "formula": "CHO2", "covered_by": "(MeCp)*, 3 in the cell, or 1.9 a nm²", "abbreviations": {"MeCp": "methylcyclopentadienyl, C6H7"}, "face": "Ir(111)", "about": "Part of a network of reactions for the thermal atomic layer deposition of Ir on itself. The slab was cut from the crystal at rev-vdW-DF2's lattice (a = 3.859 Å), and is 11.1 Å thick, with its lowest 67% of atoms held. In rev-vdW-DF2's tests of this slab with Cl, CO and an adatom, a finer k-mesh than the energies' moved an energy of adsorption by up to 0.02 eV (1.0%), a wider cell (where the site was the same) by 0.05 eV (2.3%), and more held layers by 0.06 eV (2.9%), where the percentages are of those energies' mean size.", "method": "Plane-wave PAW DFT in our DFT code. rev-vdW-DF2 made the structures and vibrations, from starts that learned potentials proposed, and r²SCAN+rVV10, optB88-vdW and RPBE are single points on those structures. optB88-vdW is close kin to rev-vdW-DF2, so their agreement shows little. RPBE has no dispersion, so it binds large fragments too weakly, to the slab and to each other. A star marks what is adsorbed. Energies are electronic, with no zero-point energy unless they say so. PET-MAD ran with D3 dispersion. The slab is Ir150, with its lowest 100 atoms held, in a cell of 1.61 nm² by 27.5 Å, with a dipole correction. Its k-mesh is 2×2 shifted for structures and 3×3 shifted for energies, which are extrapolated from a Gaussian smearing of 0.2 eV. Each energy had a search for lower electronic states. rev-vdW-DF2's also tested for a magnet, and the other methods have spin only where it found one. In a bond or a structure the slab's atoms are marked (s) and the layer's (l), and z is from the slab's highest atom under the layer alone. Atoms count as bonded within 1.22 times the sum of their covalent radii plus 0.1 Å, and hollows of different stacking aren't told apart. Wavenumbers are with the slab held still, so by the reduced mass the stretch of a bond to one of its atoms is too low, by up to about half where that atom is much the lighter. The layer is held still too, so the stretch of a heavy atom's bond to one of its light atoms can be several times too low. The layer's copies are spectators, and whatever the equation names is added to them. Every structure has that same count, which stay whole on the slab but are arranged anew, and its energy is taken against the layer alone, as its own search arranged it, which needn't be the lowest way. What is added can squeeze the spectators into the rest of a small cell, which can cost more than on a wide face at this coverage. Only a metal atom that is added, bare or in a complex, may bond to spectators, and not if one of its ligands is their like. Any other bond to one counts as another species, and so as another step. Whether such a layer would form, or last at a process's temperature, isn't tested here.", "the_layer_alone_in_rev-vdW-DF2": {"copies_by_their_bonds": {"C to 1 Ir (×5)": 3}}, "known_errors": ["Against 9 binding energies of H, O and small molecules on Ru, Rh and Ir, derived from measurements, the mean absolute error was 0.33 eV (29% of the mean size) in rev-vdW-DF2, 0.49 (43%) in r²SCAN+rVV10, 0.33 (29%) in optB88-vdW and 0.29 (25%) in RPBE. In rev-vdW-DF2, all of them were too strong. RPBE's error is mostly that of NH₃ and two alkanes, which it binds too weakly or not at all. In rev-vdW-DF2, 7 differences between them of over 0.2 eV (0.61 on average) were 25% off, and 100% had the right sign. So rev-vdW-DF2 missed our pass mark (0.2 eV and 25%, with differences under 50% off and 85% right in sign). Trends between faces are barely tested. No measured case had a halogen, a precursor or a large ligand, or was on Mo or a compound.", "That check is of clean faces. Among spectators only two values were checked, water's binding among O on Ru and CO's barrier to burning among O on Rh (with 0.44 of a layer, against the measured 0.5), and the mean absolute error was 0.18 eV (20% of the mean size) in rev-vdW-DF2, 0.33 (37%) in r²SCAN+rVV10, 0.18 (21%) in optB88-vdW and 0.27 (30%) in RPBE. These are too few for a pass.", "A lower arrangement may exist. A fragment that is no step's reactant has seldom had such a start.", "Of 161 random states and tops on covered faces, a search twice as long from another seed found one lower by over 0.1 eV for 29 (18%), by 1.12 eV at most, and only a higher one for 25. It found one for 1 of the 2 that had none.", "In 14 random cases with no spin in the narrower cells, VASP's r²SCAN+rVV10 gave the saddles' heights over their two ends within 0.008 eV of this program's on average (1.0% of their mean size), and 0.04 eV at worst."], "search": "The learned potential PET-MAD relaxed 56 starts, and then 32 changes to the lowest. Some were set aside, as it broke up (1 start). Another learned potential relaxed the lowest again. DFT relaxed 5 of the proposed structures.", "reaction": "2 H2O(g) + CH4(g) → COOH* + 3.5 H2(g)", "its_energy_eV": {"covered": {"rev-vdW-DF2": 0.99, "r²SCAN+rVV10": 0.99, "optB88-vdW": 0.89, "RPBE": 2.11, "range": "1.22 eV, 98% of their mean size (0.10 eV without RPBE)", "signs": "agree"}, "clean": {"rev-vdW-DF2": 1.02, "r²SCAN+rVV10": 1.05, "optB88-vdW": 0.98, "RPBE": 1.9}}, "rise_from_the_clean_face_eV": {"rev-vdW-DF2": -0.04, "r²SCAN+rVV10": -0.05, "optB88-vdW": -0.09, "RPBE": 0.21, "range": "0.30 eV, of values near zero (0.05 eV without RPBE)", "signs": "differ, but only by RPBE's"}, "in_rev-vdW-DF2": {"bonded": "O to 1 Ir; C to 1 Ir", "bonded_on_the_clean_face": "O to 1 Ir; C to 1 Ir", "bonds_to_the_slab_Å": {"O1–Ir(s)": [2.22], "C2–Ir(s)": [1.98]}, "own_bonds_Å": {"O1–C2": 1.27, "C2–O3": 1.34, "O3–H4": 0.98}, "bader_charge_e": -0.34, "bader_charges_e": {"O1": -1.08, "C2": 1.26, "O3": -1.08, "H4": 0.57}, "work_function_eV": {"the_layer_alone": 4.01, "with_it": 4.08}, "wavenumbers_cm-1": "61 139 163 295 366 537 588 697 1119 1226 1431 3525", "to_the_nearest_spectators_Å": ["O1–H(l) 2.50", "O1–H(l) 2.86", "H4–H(l) 2.88"], "structure_Å": "O1 0.00 0.00 1.95; C2 0.58 -1.11 1.78; O3 0.88 -1.79 2.90; H4 1.27 -2.64 2.59; Ir(s) -0.37 0.56 -0.17; Ir(s) 0.98 -1.77 -0.05; H(l) -1.80 1.66 2.48; H(l) 0.70 2.72 2.53; H(l) 4.03 -3.44 2.51"}, "notes": ["Some of the clean face's values are from a cell of another width."], "run_times": ["a search for a fragment's layers with the learned potential PET-MAD (241 atoms): 2,875 s on 16 vCPUs (AMD EPYC).", "anneals by molecular dynamics, and relaxations with a learned potential, and not DFT (189 atoms): 151 s on one shared H100.", "relaxations with a learned potential, and not DFT, 2 runs (189 to 193 atoms): 2 s each on one shared H100.", "rev-vdW-DF2 relaxation of a slab in our DFT code, 9 runs (189 to 193 atoms): 160 to 539 s each on 16 vCPUs (AMD EPYC).", "a run of our DFT code that needed more memory, 3 runs (189 to 193 atoms): 247 to 425 s each on 16 vCPUs (AMD EPYC).", "rev-vdW-DF2 single point on a slab in our DFT code, with a search for lower electronic states, 3 runs (189 to 193 atoms): 839 to 916 s each on 32 vCPUs (AMD EPYC).", "a search for a fragment's poses with the learned potential PET-MAD (154 atoms): 1,000 s on 16 vCPUs (AMD EPYC).", "a search for a fragment's poses among spectators with the learned potential PET-MAD (193 atoms): 802 s on 16 vCPUs (AMD EPYC).", "r²SCAN+rVV10 single point on a slab in our DFT code, with a search for lower electronic states, 2 runs (189 to 193 atoms): 792 to 916 s each on 16 vCPUs (AMD EPYC).", "optB88-vdW single point on a slab in our DFT code, with a search for lower electronic states, 2 runs (189 to 193 atoms): 238 to 358 s each on 16 vCPUs (AMD EPYC).", "RPBE single point on a slab in our DFT code, with a search for lower electronic states, 2 runs (189 to 193 atoms): 249 to 256 s each on 16 vCPUs (AMD EPYC).", "rev-vdW-DF2 single point on a slab in our DFT code, with a search for lower electronic states (189 atoms): 169 s on 16 vCPUs (AMD EPYC).", "rev-vdW-DF2 force constants of an adsorbate by finite differences in our DFT code (193 atoms): 1,819 s on 16 vCPUs (AMD EPYC)."]}